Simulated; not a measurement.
{"formula": "Fe5Ir", "space_group": "Cmmm", "property": "orbital make-up of the electronic states", "method": {"name": "r²SCAN, with Löwdin's projections of the states", "program": "our DFT code", "known_error": "In our tests on 61 crystals, our DFT code and VASP agreed within 0.05 eV on a centre and 1 point on a share nine times in ten, but another choice of orbitals often changes a share by 10 to 60% of itself, and typically moves a centre by 0.1 eV, or by 0.3 for an early metal's d and 0.7 for a metal's p."}, "notes": ["Our DFT code projects the states on free atoms' orbitals, made orthogonal by Löwdin's method, and our own script averages over energy, so counts and shares are approximate.", "A shell's centre is the mean energy of the middle 80% of its filled states, over all its element's atoms, and its marks are the means around their 10% and 90% points. Its count includes its share of the bonds, so a formally empty shell has one too.", "Energies are from the Fermi level, and states are counted down to −12 eV. A shell may have gaps between its marks, so its centre is a mean and needn't be a level. Weight in a distant band can pull a mark far out, and the centre too.", "Densities of states are of both spins, and are converged to about 5%, except beside narrow peaks and in dips. Those at the Fermi level are averaged over about 0.1 eV, so beside a steep edge they take in its tail.", "The rest of the states lies in shells that aren't named, such as most elements' outer s, or in no orbital, as between the atoms. Most metals' empty p shells aren't projected on, so their neighbours' counts and shares take in part of that weight.", "These states are calculated without spin–orbit coupling, which would split Ir 5d.", "The remaining notes are on the crystal's structure and ground state.", "r²SCAN puts the magnetic metals Cr, Fe and Co too low in energy beside many of their compounds, so one that has been made can seem unstable, most of all where that element is among its competing phases.", "The magnetic orders were compared without spin–orbit coupling, which is strong on Ir, and can change which is lowest.", "r²SCAN can give a metal moments that are too large, or that the real one lacks, and can choose the wrong order."], "caution": "The crystal's structure or ground state is in some doubt; see the notes after the results.", "values": {"filled_shells": {"Fe 3d": {"electrons_per_atom": 6.7, "centre_eV": -2.6, "lower_mark_eV": -4.8, "upper_mark_eV": -0.8}, "Ir 5d": {"electrons_per_atom": 8.1, "centre_eV": -3.41, "lower_mark_eV": -5.6, "upper_mark_eV": -1.0}}, "states_at_the_fermi_level_per_eV_per_atom": 0.55, "mean_states_per_eV_per_atom_in_ranges_from_the_fermi_level": {"−1.5 to 0 eV": 1.23, "−0.3 to 0 eV": 0.65, "0 to 0.3 eV": 0.41, "0 to 1.5 eV": 0.55}, "shares_at_the_fermi_level_percent": {"Fe 3d": 78, "Ir 5d": 11, "the rest": 12}, "states_at_the_fermi_level_per_eV_per_atom_of_its_element": {"Fe 3d": 0.51, "Ir 5d": 0.35}}, "structure": {"cell": {"a": 2.899, "b": 12.364, "c": 4.148}, "sites": [["Fe", "2a", 0, 0, 0], ["Fe", "4i", 0, 0.3316, 0], ["Fe", "4j", 0, 0.1701, 0.5], ["Ir", "2c", 0.5, 0, 0.5]], "relaxed_in": "r²SCAN", "starting_structure": "a calculated one from the Alexandria database"}, "ground_state": {"method": "r²SCAN", "program": "our DFT code", "energy_above_hull_meV_per_atom": 7, "magnetic_order": "ferromagnetic"}, "notes_on_the_results": {"notes": ["Within 1.5 eV of the Fermi level the density of states, per eV and atom and averaged over about 0.1 eV, is highest (1.72) at −1.20 eV. It stays above half of that from −2.83 to −0.33 eV, which reaches beyond those 1.5 eV. Within 1.5 eV of the Fermi level it is lowest (0.35) at +0.25 eV.", "The remaining notes are on the crystal's structure and ground state.", "The crystal's relaxation moved far from the starting structure.", "The crystal's relaxation began in space group Amm2 with 6 atoms in the primitive cell, and ended within 0.03 Å of the higher symmetry of space group Cmmm.", "Another structure of this formula, one from Alexandria in space group Cmmm too but with its atoms arranged differently, lies 6 meV per atom below the crystal."]}, "run_times": {"this_property": ["Our DFT code, r²SCAN single point with density of states (6 atoms, 1,521 k-points, 8,464-point k-mesh for the density of states, spin-polarised): 79 s on 16 vCPUs (AMD EPYC)."]}}